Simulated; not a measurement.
{"formula": "TiTa4W5", "space_group": "P4/mmm", "property": "plasma frequency and Fermi velocity", "method": {"name": "r²SCAN", "program": "The DFT code and BoltzTraP2 26.3.1", "known_error": "In our tests on 28 metals, its plasma frequencies missed the measured ones by 13% in the median and were mostly too high, most of all in the magnets Fe and FeSn, at 1.7 and 2.6 times the measured."}, "notes": ["BoltzTraP2 interpolated the bands from 1965 irreducible k-points. The sums over the Fermi surface are at 300 K, without spin–orbit coupling. The plasma frequency is Drude's, unscreened. All electrons are taken to have one mean free path λ, which isn't calculated. Correlations that make electrons heavier are left out."], "structure": {"cell": {"a": 3.218, "c": 16.069}, "sites": [["Ti", "1a", 0, 0, 0], ["Ta", "2g", 0, 0, 0.1975], ["Ta", "2g", 0, 0, 0.3993], ["W", "1d", 0.5, 0.5, 0.5], ["W", "2h", 0.5, 0.5, 0.0978], ["W", "2h", 0.5, 0.5, 0.2983]], "relaxed_in": "r²SCAN", "starting_structure": "a calculated one from the Alexandria database"}, "values": {"plasma_frequency_eV": 6.9, "rms_fermi_velocity_1e5_m_per_s": 5.62, "resistivity_times_mean_free_path_1e-16_ohm_m2": 6.39, "lowest_plasma_frequency_eV": 5.93, "highest_plasma_frequency_eV": 7.34, "resistivity_times_mean_free_path_along_best_axis_1e-16_ohm_m2": 5.56, "resistivity_times_mean_free_path_along_worst_axis_1e-16_ohm_m2": 9.15}, "ground_state": {"method": "r²SCAN", "program": "dft", "energy_above_hull_meV_per_atom": 55, "magnetic_order": "none"}, "notes_on_the_results": {"notes": ["The plasma frequency is 7.34 eV in the ab plane and 5.93 along c, with a root mean square of 6.90. On their own k-mesh, these sums have 0.96 states per eV and atom at the Fermi level.", "The resistivity times λ is 5.56 × 10⁻¹⁶ Ω m² in the ab plane and 9.15 along c, with a harmonic mean of 6.39."]}, "run_times": {"this_property": ["r²SCAN single point with band energies (10 atoms, 288 k-points, bands at 56 k-points): 17 s on 4 vCPUs (AMD EPYC).", "r²SCAN single point with band energies, 9 runs (10 atoms, 288 k-points): from 11 s (bands at 132 k-points) to 26 s (bands at 983 k-points) on 16 vCPUs, summing to 2.9 min.", "BoltzTraP2, band interpolation and Boltzmann transport, 5 runs (10 atoms, 15 bands): from 6 s (56 irreducible k-points) to 29 s (1,965 irreducible k-points) on 4 vCPUs (AMD EPYC), summing to 62 s.", "Together these used 52 vCPU-minutes."]}}